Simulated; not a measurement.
{"formula": "K6H2ClF3", "space_group": "C2/m", "property": "refractive index and optical absorption", "method": {"name": "r²SCAN by independent particles, moved to HSE06's gap, without excitons, local fields, phonons or spin–orbit coupling", "program": "dft", "known_error": "In our tests on 54 crystals with direct gaps over 1.2 eV, it missed the refractive index measured below the gap by 3% on average, while Abbe numbers were about a quarter too high, and absorption near the edge was often only half the measured."}, "notes": ["The onsets rest on HSE06's gap, which is too narrow in such halides, and leave out excitons, which lower a real edge and so take back part of that error. In our tests on five, that gap lay from 1.5 eV under the measured edge of absorption to 0.3 above it.", "Coordinates of k are in the reciprocal axes of the conventional cell.", "The remaining notes are on the crystal's structure and ground state.", "The gap in r²SCAN is typically 20 to 30% too narrow, by our tests."], "values": {"refractive_index_at_long_wavelengths": 1.49, "electronic_permittivity": 2.23, "refractive_index_at_589_nm": 1.51, "birefringence_at_long_wavelengths": 0.005, "birefringence_at_589_nm": 0.006, "abbe_number": 35, "onset_of_direct_absorption_at_1_per_μm_eV": 5.47, "onset_above_band_gap_eV": 0.63, "onset_of_direct_absorption_at_10_per_μm_eV": 5.74, "direct_absorption_at_589_nm_per_μm": 0, "efficiency_of_an_ideal_solar_cell_0.5_μm_thick_by_direct_absorption_percent": 0.0}, "structure": {"cell": {"a": 17.314, "b": 3.959, "c": 7.952, "beta": 103.48}, "sites": [["K", "4i", 0.1646, 0, 0.5896], ["K", "4i", 0.1768, 0, 0.0806], ["K", "4i", 0.4955, 0, 0.2786], ["H", "4i", 0.3316, 0, 0.6622], ["Cl", "2a", 0, 0, 0], ["F", "2c", 0, 0, 0.5], ["F", "4i", 0.3331, 0, 0.1712]], "relaxed_in": "r²SCAN", "starting_structure": "a calculated one from the Alexandria database"}, "ground_state": {"method": "r²SCAN", "program": "dft", "energy_above_hull_meV_per_atom": 29, "magnetic_order": "none"}, "notes_on_the_results": {"notes": ["Every transition is moved up by 0.70 eV, which makes the least direct gap 5.05 eV, as in HSE06. The band gap in HSE06 is 4.84 eV, and without phonons nothing is absorbed between the two.", "The transition across r²SCAN's least direct gap, at the zone-boundary point k = (1, 0, −0.5), is forbidden or nearly so: its Kane energy 2|p|²/m is under 0.01 eV. The first transition at that point whose mean Kane energy is 1 eV or more lies 0.46 eV higher.", "Direct absorption that is under 1 per μm, but can still matter in a thick piece, begins at the least direct gap of 5.05 eV.", "Some polarisation reaches 1 per μm at 5.27 eV, and at 5.71 eV all of them do, a spread of 0.44 eV. The first polarisation lies at 37° from c and the last along b, 90° apart.", "Up to 12 eV, the mean ε₂, smoothed by 0.1 eV, has peaks of 2.5 at 6.1 eV and 1.8 at 9.3 eV."]}, "run_times": {"this_property": ["HSE06 single point with band energies (12 atoms, 30 k-points, bands at 6 k-points): 22 s on 16 vCPUs (Intel Xeon).", "r²SCAN single point with independent-particle optics (12 atoms, 80 k-points, 93 bands, k·p interpolation between the k-points): 32 s on 4 vCPUs (AMD EPYC).", "r²SCAN single point with independent-particle optics (12 atoms, 80 k-points, 1 k-point for the optics, 27 empty bands): 31 s on 4 vCPUs (Intel Xeon).", "Together these used 10 vCPU-minutes."]}}